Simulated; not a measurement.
{"property": "how strain changes a hop's barrier", "host": "bixbyite Sc2O3", "formula": "Sc2O3", "defect": "an interstitial Cl", "symbol": "Cl_i", "method": "Plane-wave PAW DFT, in a supercell of 160 sites with one k-point away from Γ, Gaussian smearing of 0.01 eV and no symmetry, at 0 K and without vibrations, dispersion or spin–orbit coupling. The starts are the lowest form and the highest saddle of the lowest path for long-range travel that a search with elastic bands had found in r²SCAN, without strain and with an older build. r²SCAN relaxed the atoms to 0.005 eV/Å without strain, and to 0.01 at each strain of the series. The saddle, to twice those forces, came from a minimum-mode search that tested its curvature and order once but not its ends, and was mostly followed by relaxations across that mode and our own Newton steps along it. HSE06 and PBEsol each moved the atoms again, without strain. Each method has its own lattice and elastic constants, and its cutoff's middle is 570 eV in r²SCAN, 510 eV in HSE06 and 510 eV in PBEsol. Each relaxed cell was searched for lower electronic states. A strained one starts from the unstrained structure and magnetic order, so another form may come lower under strain. Dipoles come from the stress less the perfect supercell's, averaged over the defect's own symmetry. Charged formation energies have Kumagai and Oba's correction, with r²SCAN's static permittivity and its slope in the strain. Their dipoles take the band edge's own slope, in place of the program's estimated offset. A barrier is a plain difference of energies.", "known_error": "This kind missed its check against measurements. The main methods missed five measured migration volumes, all small, by 93% of their mean size on average. Only one was in a host with a gap, germanium, where r²SCAN has the right sign but over twice the size. No saddle's anisotropy was checked. A migration volume can depend on the supercell's size, mostly in oxides and Ge. In r²SCAN a larger supercell changed 13 of 77 migration volumes by over 10% and 0.5 Å³, with a median of 19% among those. Ten of them were among the 32 in oxides, and two among the five in Ge.", "definitions": "Strain and stress are positive in tension. The conventional cell's a lies along x and its b in the plane of x and y, and tensors are listed as xx, yy, zz, yz, xz and xy. The elastic dipole is minus the formation energy's slope in the strain, with the atoms' chemical potentials fixed. The relaxation volume is that energy's slope in the pressure, where 1 Å³ is 6.24 meV/GPa. It's the crystal's change of volume at a fixed number of sites. An atom's listed neighbours are only its nearest, and may leave out bonds that are over about a tenth longer. A charged defect's values depend on where its electrons go, and have the Fermi level tied to the valence band's top unless they name the conduction band. Where a strain splits either edge, dipoles and slopes take its mean. The barrier is the saddle's energy over the lowest form's, which needn't lie beside it, and leaves out the defect's formation. The migration dipole is the saddle's less the mean over the lowest form's orientations, and a positive migration volume means that pressure raises the barrier. Under biaxial strain the crystal is a film on the named plane with a free face, and under uniaxial stress a bar along the named direction with free sides, both by linear elasticity. Slopes are for the printed orientation under each equivalent plane or direction. The series takes at each sign the one that lowers the energy most, as if the defect could turn, and does so for the form and the saddle separately, so it gives the easiest copy of this hop, which needn't be enough for long-range travel. The barrier's slopes hold only while a strain splits the lowest form's orientations by less than kT.", "notes": ["In its lowest form the added Cl has taken a site of O, and the atom between the sites is the O that it ousted.", "Another saddle on the path lay within 0.15 eV of this one, and could become the highest under strain.", "Another form lay within 0.15 eV of the lowest, and could fall below it under strain.", "Another path's top lay within 0.15 eV of this saddle, and could come lower under strain.", "This charge needn't be the stable one at a given Fermi level.", "At a biaxial strain of -2% in r²SCAN, the lowest form may have changed its form, as an atom moved 0.37 Å and its energy is 18 meV lower than the stresses account for."], "host_crystal": {"space_group": "Ia-3", "a_b_c_Å": {"r²SCAN": [9.834, 9.834, 9.834], "HSE06": [9.825, 9.825, 9.825], "PBEsol": [9.788, 9.788, 9.788]}, "volume_per_atom_Å3": {"r²SCAN": 11.89, "HSE06": 11.85, "PBEsol": 11.72}, "bulk_modulus_GPa": {"r²SCAN": 182, "HSE06": 182, "PBEsol": 179}, "elastic_constants_in_r²SCAN_GPa": {"C11": 288, "C12": 129, "C44": 93}, "band_gap_eV": {"r²SCAN": 4.44, "HSE06": 5.71, "PBEsol": 3.86}, "gap_under_pressure_meV_per_GPa": {"r²SCAN": 8.3, "HSE06": 8.1, "PBEsol": 6.1}}, "lowest_form": {"charge": 1, "net_spin_μB": 0, "structure_in_r²SCAN": {"point_group_within_0.1_Å": "1", "in_words": "One Cl has 4 Sc at 2.37 to 2.56 Å and 3 O at 2.71 to 2.80 Å, and lies 0.20 Å from a site of O, which in the perfect crystal has 4 neighbours at a mean 2.12 Å. One O lies between the sites, with 1 O at 1.46 Å and 2 Sc at 2.06 to 2.08 Å. The host's other largest moves are O by 0.53 Å, Sc by 0.39 Å, Sc by 0.36 Å and Sc by 0.32 Å.", "nearest_atoms_Å": ["O 0.77 -1.14 0.05", "Cl -0.77 1.14 -0.05", "O -0.41 -2.00 -0.03", "Sc 0.77 0.08 1.70", "Sc 0.99 -2.56 -1.46", "Sc -1.71 -0.69 -1.22", "Sc -1.60 2.63 1.67", "Sc 1.12 2.60 -0.71", "O -2.52 1.00 -2.12", "O -0.21 3.82 0.54"]}, "Bader_charges_and_volumes_in_r²SCAN": "Cl -0.73 e and 20.3 Å³; O -0.70 e and 11.0 Å³; the perfect host's O -1.40 e and 14.1 Å³; the perfect host's Sc +2.10 e and 8.6 Å³", "elastic_dipole_eV": {"r²SCAN": [20.5, 23.7, 22.8, 7.9, -0.5, 3.9], "HSE06": [20.7, 23.8, 22.8, 7.8, -0.4, 4.0], "PBEsol": [19.5, 22.6, 21.8, 7.6, -0.8, 3.6]}, "relaxation_volume_Å3": {"r²SCAN": 19.6, "HSE06": 19.7, "PBEsol": 19.0}, "relaxation_volume_with_the_Fermi_level_at_the_conduction_band_Å3": {"r²SCAN": 21.0, "HSE06": 21.0, "PBEsol": 20.0}}, "saddle": {"charge": 1, "net_spin_μB": 0, "structure_in_r²SCAN": {"point_group_within_0.1_Å": "1", "in_words": "One Cl has 1 O at 1.99 Å, 2 Sc at 2.33 to 2.37 Å and 2 Sc at 2.56 to 2.68 Å, and lies 0.44 Å from a site of O, which in the perfect crystal has 4 neighbours at a mean 2.12 Å. One O lies between the sites, with 1 O at 1.96 Å, 1 Cl at 1.99 Å, 1 Sc at 2.00 Å and 2 Sc at 2.50 to 2.51 Å. The host's other largest moves are Sc by 0.43 Å and Sc by 0.40 Å.", "nearest_atoms_Å": ["O -0.10 0.73 -0.67", "Cl 0.10 -0.73 0.67", "O 0.42 1.53 -2.38", "Sc 1.60 -0.02 -1.43", "Sc -1.75 0.58 1.21", "Sc 1.67 -2.44 1.17", "Sc -1.15 2.79 -1.61", "Sc -1.16 -2.19 -1.02"]}, "Bader_charges_and_volumes_in_r²SCAN": "Cl -0.40 e and 17.2 Å³; O -0.69 e and 10.6 Å³", "elastic_dipole_eV": {"r²SCAN": [23.6, 15.8, 13.0, 1.3, -3.0, -9.2], "HSE06": [23.6, 16.0, 13.3, 1.4, -3.3, -9.1], "PBEsol": [22.5, 14.7, 12.1, 1.3, -2.8, -8.9]}, "relaxation_volume_Å3": {"r²SCAN": 15.4, "HSE06": 15.5, "PBEsol": 14.7}, "relaxation_volume_with_the_Fermi_level_at_the_conduction_band_Å3": {"r²SCAN": 16.7, "HSE06": 16.8, "PBEsol": 15.7}}, "hop": {"largest_moves_between_its_ends": "O by (0.2, 1.4, -1.7) Å, Cl by (0.2, 0.6, -0.7) Å and O by (0.7, -0.3, -0.4) Å", "barrier_eV": {"r²SCAN": 1.83, "HSE06": 2.18, "PBEsol": 1.61}, "migration_dipole_eV": {"r²SCAN": [1.3, -6.5, -9.3, 1.3, -3.0, -9.2], "HSE06": [1.2, -6.4, -9.1, 1.4, -3.3, -9.1], "PBEsol": [1.2, -6.6, -9.2, 1.3, -2.8, -8.9]}, "migration_volume_Å3": {"r²SCAN": -4.3, "HSE06": -4.2, "PBEsol": -4.3}, "slopes_of_the_barrier": {"meV_per_%_of_biaxial_strain": {"(0 0 1)": {"r²SCAN": -32, "HSE06": -28, "PBEsol": -31}, "(0 1 0)": {"r²SCAN": 22, "HSE06": 23, "PBEsol": 20}, "(1 0 0)": {"r²SCAN": 170, "HSE06": 165, "PBEsol": 169}}, "meV_per_%_of_strain_under_uniaxial_stress": {"[1 1 0]": {"r²SCAN": 102, "HSE06": 103, "PBEsol": 99}, "[1 -1 0]": {"r²SCAN": -126, "HSE06": -124, "PBEsol": -122}, "[1 0 -1]": {"r²SCAN": -29, "HSE06": -32, "PBEsol": -28}, "[1 0 1]": {"r²SCAN": 46, "HSE06": 49, "PBEsol": 43}, "[0 1 -1]": {"r²SCAN": 81, "HSE06": 81, "PBEsol": 81}, "[0 1 1]": {"r²SCAN": 49, "HSE06": 45, "PBEsol": 47}}}, "classical_rates_with_an_assumed_prefactor_of_1e13_per_s": {"at_400_°C": {"log10_of_hops_per_s": {"r²SCAN": -0.7, "HSE06": -3.3, "PBEsol": 1.0}, "factor_at_1_GPa_of_pressure": {"r²SCAN": 1.6, "HSE06": 1.6, "PBEsol": 1.6}, "range_of_the_methods_in_decades": 4.3}}}, "agreement_of_the_methods": "Each of the defect's volumes and slopes has 3 methods. Of the 14 that aren't close to zero, they agree on every sign, and their range is a median 5% of the largest size.", "series_in_r²SCAN": {"hydrostatic_pressure": {"volume_change_%": [-1.5, 0.0, 1.5], "pressure_GPa": [2.83, 0.0, -2.64], "lowest_form": {"mean_distance_from_Cl_to_its_4_nearest_Sc_Å": [2.446, 2.458, 2.471]}, "saddle": {"mean_distance_from_Cl_to_its_1_nearest_O_Å": [1.99, 1.988, 1.986]}, "barrier_eV": [1.754, 1.828, 1.9]}, "biaxial_strain_on_(0 0 1)_unless_another_is_named": {"strain_%": [-2.0, -1.0, 0.0, 1.0, 2.0], "stress_GPa": [-6.42, -3.11, 0.0, 2.92, 5.64], "volume_change_per_unit_strain": 1.1, "lowest_form": {"plane": ["(0 1 0)", "(0 1 0)", null, "(1 0 0)", "(1 0 0)"], "mean_distance_from_Cl_to_its_4_nearest_Sc_Å": [2.444, 2.45, 2.458, 2.468, 2.479]}, "saddle": {"plane": ["(1 0 0)", "(1 0 0)", null, "(0 0 1)", "(0 0 1)"], "mean_distance_from_Cl_to_its_1_nearest_O_Å": [2.008, 1.996, 1.988, 1.995, 2.003]}, "barrier_eV": [1.575, 1.685, 1.828, 1.831, 1.832]}, "uniaxial_stress_along_[1 1 0]_unless_another_is_named": {"strain_%": [-1.0, 0.0, 1.0], "stress_GPa": [-2.34, 0.0, 2.25], "volume_change_per_unit_strain": 0.42, "lowest_form": {"direction": ["[0 1 -1]", null, "[0 1 1]"], "mean_distance_from_Cl_to_its_4_nearest_Sc_Å": [2.458, 2.458, 2.465]}, "saddle": {"direction": ["[1 1 0]", null, "[1 -1 0]"], "mean_distance_from_Cl_to_its_1_nearest_O_Å": [1.994, 1.988, 1.999]}, "barrier_eV": [1.81, 1.828, 1.814]}}, "run_times": ["r²SCAN relaxation and search for lower states of the perfect supercell, in the DFT code (160 atoms): 311 s on 8 vCPUs (AMD EPYC).", "r²SCAN relaxation and search for lower states, in the DFT code, 2 runs (161 atoms): 397 to 468 s each on 8 vCPUs (AMD EPYC 9755).", "r²SCAN relaxations and searches for lower states under strain of the perfect supercell, in the DFT code, 8 runs (160 atoms): 413 to 1,122 s each on 8 vCPUs (AMD EPYC).", "r²SCAN relaxations and searches for lower states under strain, in the DFT code (161 atoms): 3,266 s on 8 vCPUs (AMD EPYC 9755).", "r²SCAN saddle search and search for lower states, in the DFT code (161 atoms): 1,547 s on 8 vCPUs (AMD EPYC 9755).", "r²SCAN saddle searches and searches for lower states under strain, in the DFT code (161 atoms): 5,959 s on 8 vCPUs (AMD EPYC 9755).", "HSE06 relaxation and search for lower states of the perfect supercell, in the DFT code (160 atoms): 33 s on one H200.", "HSE06 relaxation and search for lower states, in the DFT code (161 atoms): 38 s on one H100.", "HSE06 saddle search and search for lower states, in the DFT code (161 atoms): 111 s on one H100.", "PBEsol relaxation and search for lower states of the perfect supercell, in the DFT code (160 atoms): 114 s on 8 vCPUs (AMD EPYC).", "PBEsol relaxation and search for lower states, in the DFT code (161 atoms): 181 s on 8 vCPUs (AMD EPYC 9755).", "PBEsol saddle search and search for lower states, in the DFT code (161 atoms): 289 s on 8 vCPUs (AMD EPYC 9755)."]}